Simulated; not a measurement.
{"formula": "CsTbCdSe3", "space_group": "Cmcm", "property": "the gap in a hybrid that is tuned to an exact condition in this crystal", "method": {"name": "an optimally tuned hybrid, starting from the crystal as relaxed in r²SCAN+rVV10", "program": "Our DFT code; Quantum ESPRESSO 7.5 and the patched development version 8.0dev_s227 for the tuning; Wannier90 4.0.3", "run_in": "an optimally tuned hybrid", "in_general": "It is a PBE-based variant of Wing et al.'s hybrid (arXiv:2012.03278). Exact exchange has a share 1/ε∞ at long range. At short range it is tuned until removing an electron from a valence Wannier function costs its level's depth. Elements beyond Ni bring spin–orbit coupling. On 16 simple solids' measured cells, ours missed measured gaps by 0.13 eV on average, 0.4 at worst, allowing for omitted zero-point motion. Quantum ESPRESSO gives the energies, Wannier90 the function, pydefect the images' term and our DFT code the bands. Our own scripts find the share and the function's level and spread, and take spin–orbit coupling and off-mesh edges from a simpler hybrid.", "caveats": ["With r²SCAN's permittivity in place of a hybrid's, this version's gaps lay 0.1 eV under the published method's on average in 16 solids, and 0.3 eV under at most.", "Our PAW files hold the 4f electrons of Tb in the core, as those of a trivalent ion, so its 4f moments and levels are left out unless a method treats that shell by name."]}, "notes": ["The crystal as relaxed in r²SCAN+rVV10 was calculated, with no atom moved, in a hybrid based on PBE whose share of exact exchange changes smoothly with the distance between electrons, from one value to another, and is half-way at 1.3 Å. That distance, set by a range parameter of 0.2 per bohr, is held fixed. Quantum ESPRESSO and Wannier90 tuned the share, and our DFT code gave the bands.", "The share at short range was tuned on a Wannier function of the topmost isolated valence bands (9 per formula unit), the one whose mean level was highest in a first trial. Its centre is at Se, and its spread is 2.61 Å².", "The 4f electrons of Tb are held in the core, so this is the gap between the other bands, and any 4f level inside it is missed. The hybrid's stated error wasn't measured on such crystals.", "Our DFT code can't include spin–orbit coupling with that core."], "structure": {"cell": {"a": 4.254, "b": 15.818, "c": 11.094}, "sites": [["Cs", "4c", 0, 0.257, 0.25], ["Tb", "4a", 0, 0, 0], ["Cd", "4c", 0, 0.5427, 0.25], ["Se", "4c", 0, 0.9405, 0.25], ["Se", "8f", 0, 0.3787, 0.5449]], "relaxed_in": "r²SCAN+rVV10", "starting_structure": "a measured one from the Crystallography Open Database"}, "values": {"band_gap_by_the_optimally_tuned_hybrid_in_eV": 3.82, "excess_of_the_least_direct_gap_over_the_band_gap_by_the_optimally_tuned_hybrid_in_eV": 0.03, "tuned_share_of_exact_exchange_at_short_range_in_%": 36.5, "spread_of_the_Wannier_function_that_it's_tuned_on_in_Å²": 2.61}, "notes_on_the_results": {"notes": ["At long range the share is 19.5%, the inverse of the electronic permittivity, which by perturbation theory in r²SCAN is 5.14, the mean of the principal values 4.21, 5.55 and 5.65.", "In exact theory, taking an electron out of the highest filled level costs just that level's depth. A solid's bands are too spread out to show whether a hybrid obeys this, so it is asked of the function. In a cell of 36 atoms, with 0.39 eV added for the hole's periodic images, taking the electron out cost 0.15 eV more than the depth at a share of 28%, and 0.01 eV more than the depth at a share of 36%. A straight line through those gives the tuned share, 36.5%. An error of a tenth in the images' term would move that by 2.2 points.", "Band gap in the tuned hybrid, without spin–orbit coupling: 3.82 eV, indirect, from Γ to the zone-boundary point k = (0, 1, 0). The least direct gap is 3.85 eV, at Γ. Here k is in the reciprocal axes of the conventional cell."]}, "run_times": {"this_calculation": ["Our DFT code, r²SCAN DFPT permittivity and Born charges with their ground state (12 atoms, 40 k-points, 80-point k-mesh for the field's response in a reduced basis): 1.9 min on 16 vCPUs (AMD EPYC).", "pydefect, image-charge correction: 2 s on 4 vCPUs (AMD EPYC).", "Our DFT code, PBE-based global hybrid single point with band energies (12 atoms, 24 k-points, bands at 3 k-points): 2.1 min on 16 vCPUs (AMD EPYC).", "Our DFT code, range-separated hybrid single point (12 atoms, 24 k-points): 56 s on 16 vCPUs (AMD EPYC)."]}}